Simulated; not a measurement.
{"formula": "Co2NiCu", "space_group": "R-3m", "property": "orbital make-up of the electronic states", "method": {"name": "r²SCAN, with Löwdin's projections of the states", "program": "our DFT code", "known_error": "In our tests on 61 crystals, our DFT code and VASP agreed within 0.05 eV on a centre and 1 point on a share nine times in ten, but another choice of orbitals often changes a share by 10 to 60% of itself, and typically moves a centre by 0.1 eV, or by 0.3 for an early metal's d and 0.7 for a metal's p."}, "notes": ["Our DFT code projects the states on free atoms' orbitals, made orthogonal by Löwdin's method, and our own script averages over energy, so counts and shares are approximate.", "A shell's centre is the mean energy of the middle 80% of its filled states, over all its element's atoms, and its marks are the means around their 10% and 90% points. Its count includes its share of the bonds, so a formally empty shell has one too.", "Energies are from the Fermi level, and states are counted down to −12 eV. A shell may have gaps between its marks, so its centre is a mean and needn't be a level. Weight in a distant band can pull a mark far out, and the centre too.", "Densities of states are of both spins, and are converged to about 5%, except beside narrow peaks and in dips. Those at the Fermi level are averaged over about 0.1 eV, so beside a steep edge they take in its tail.", "The rest of the states lies in shells that aren't named, such as most elements' outer s, or in no orbital, as between the atoms. Most metals' empty p shells aren't projected on, so their neighbours' counts and shares take in part of that weight.", "The remaining notes are on the crystal's structure and ground state.", "r²SCAN puts the magnetic metals Cr, Fe and Co too low in energy beside many of their compounds, so one that has been made can seem unstable, most of all where that element is among its competing phases.", "r²SCAN can give a metal moments that are too large, or that the real one lacks, and can choose the wrong order."], "values": {"filled_shells": {"Co 3d": {"electrons_per_atom": 7.8, "centre_eV": -2.83, "lower_mark_eV": -4.9, "upper_mark_eV": -0.8}, "Ni 3d": {"electrons_per_atom": 8.8, "centre_eV": -2.36, "lower_mark_eV": -4.4, "upper_mark_eV": -0.8}, "Cu 3d": {"electrons_per_atom": 9.8, "centre_eV": -3.17, "lower_mark_eV": -4.8, "upper_mark_eV": -1.7}}, "states_at_the_fermi_level_per_eV_per_atom": 0.85, "mean_states_per_eV_per_atom_in_ranges_from_the_fermi_level": {"−1.5 to 0 eV": 1.19, "−0.3 to 0 eV": 0.92, "0 to 0.3 eV": 0.86, "0 to 1.5 eV": 0.84}, "shares_at_the_fermi_level_percent": {"Co 3d": 52, "Ni 3d": 30, "Cu 3d": 5, "the rest": 13}, "states_at_the_fermi_level_per_eV_per_atom_of_its_element": {"Co 3d": 0.88, "Ni 3d": 1.02, "Cu 3d": 0.17}}, "structure": {"cell": {"a": 2.464, "c": 24.881}, "sites": [["Co", "6c", 0, 0, 0.2518], ["Ni", "3a", 0, 0, 0], ["Cu", "3b", 0, 0, 0.5]], "relaxed_in": "r²SCAN", "starting_structure": "a calculated one from the Alexandria database"}, "ground_state": {"method": "r²SCAN", "program": "our DFT code", "energy_above_hull_meV_per_atom": 95, "magnetic_order": "ferromagnetic"}, "notes_on_the_results": {"notes": ["Within 1.5 eV of the Fermi level the density of states, per eV and atom and averaged over about 0.1 eV, is highest (2.42) at the lower end of that range. Within 1.5 eV of the Fermi level it is lowest (0.41) at the upper end of that range."]}, "run_times": {"this_property": ["Our DFT code, r²SCAN single point with density of states (4 atoms, 16×16×16 k-mesh, 31×31×31 k-mesh for the density of states, spin-polarised): 2.0 min on 16 vCPUs (Intel Xeon)."]}}